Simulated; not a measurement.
{"formula": "Mg3Ag3Sn", "space_group": "P6_3/m", "property": "orbital make-up of the electronic states", "method": {"name": "r²SCAN, with Löwdin's projections of the states", "program": "our DFT code", "known_error": "In our tests on 61 crystals, our DFT code and VASP agreed within 0.05 eV on a centre and 1 point on a share nine times in ten, but another choice of orbitals often changes a share by 10 to 60% of itself, and typically moves a centre by 0.1 eV, or by 0.3 for an early metal's d and 0.7 for a metal's p."}, "notes": ["Our DFT code projects the states on free atoms' orbitals, made orthogonal by Löwdin's method, and our own script averages over energy, so counts and shares are approximate.", "A shell's centre is the mean energy of the middle 80% of its filled states, over all its element's atoms, and its marks are the means around their 10% and 90% points. Its count includes its share of the bonds, so a formally empty shell has one too.", "Energies are from the Fermi level, and states are counted down to −12 eV, or −17 for Sn 5s and Sn 5p. A shell may have gaps between its marks, so its centre is a mean and needn't be a level. Weight in a distant band can pull a mark far out, and the centre too.", "Densities of states are of both spins, and are converged to about 5%, except beside narrow peaks and in dips. Those at the Fermi level are averaged over about 0.1 eV, so beside a steep edge they take in its tail.", "These states are calculated without spin–orbit coupling, which would split Sn 5p."], "caution": "Some of these results are doubtful; see the notes after them.", "values": {"filled_shells": {"Ag 4d": {"electrons_per_atom": 9.9, "centre_eV": -5.21, "lower_mark_eV": -6.2, "upper_mark_eV": -4.2}, "Sn 5s": {"electrons_per_atom": 1.8, "centre_eV": -7.77, "lower_mark_eV": -9.3, "upper_mark_eV": -2.7}, "Sn 5p": {"electrons_per_atom": 4.0, "centre_eV": -3.15, "lower_mark_eV": -5.9, "upper_mark_eV": -0.9}}, "states_at_the_fermi_level_per_eV_per_atom": 0.29, "mean_states_per_eV_per_atom_in_ranges_from_the_fermi_level": {"−1.5 to 0 eV": 0.3, "−0.3 to 0 eV": 0.27, "0 to 0.3 eV": 0.27, "0 to 1.5 eV": 0.32}, "shares_at_the_fermi_level_percent": {"Sn 5p": 17, "Ag 4d": 5, "Sn 5s": 3, "the rest": 75}, "states_at_the_fermi_level_per_eV_per_atom_of_its_element": {"Ag 4d": 0.031, "Sn 5s": 0.061, "Sn 5p": 0.35}}, "structure": {"cell": {"a": 8.115, "c": 4.786}, "sites": [["Mg", "6h", 0.4434, 0.0914, 0.25], ["Ag", "6h", 0.0446, 0.816, 0.25], ["Sn", "2c", "1/3", "2/3", 0.25]], "relaxed_in": "r²SCAN", "starting_structure": "a calculated one from the Alexandria database"}, "ground_state": {"method": "r²SCAN", "program": "our DFT code", "energy_above_hull_meV_per_atom": 60, "magnetic_order": "none"}, "notes_on_the_results": {"notes": ["Within 1.5 eV of the Fermi level the density of states, per eV and atom and averaged over about 0.1 eV, is highest (0.37) at +1.15 eV. Within 1.5 eV of the Fermi level it is lowest (0.24) at −0.70 eV.", "The rest of the states lies in shells that aren't named, such as most elements' outer s, or in no orbital, as between the atoms. At the Fermi level it is so large that the named shells are a poor description. Most metals' empty p shells aren't projected on, so their neighbours' counts and shares take in part of that weight."]}, "run_times": {"this_property": ["Our DFT code, r²SCAN single point with density of states (14 atoms, 200 k-points, 1,400-point k-mesh for the density of states): 23 s on 16 vCPUs (Intel Xeon)."]}}